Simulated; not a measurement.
{"formula": "NH4MnBr3", "space_group": "P6_3", "property": "magnetic ordering temperature, exchange couplings and magnons", "method": {"name": "r²SCAN+U+rVV10 (U = 1.7 eV on Mn) fit to collinear orders' energies, with a classical Monte Carlo", "program": "The DFT code and UppASD 6.0.2", "known_error": "On oxides and fluorides with a U it was mostly too low, and came within a quarter of the measured ordering temperature for 7 of 9 in our first test but only 1 of 11 in a second, where it gave 0.1 to 2 times the measured one, and it was far too high for a ferromagnetic iodide."}, "notes": ["These values belong to the calculated collinear order, which may well not be the real one, and another order would have others.", "The couplings are from the energies of collinear orders, with the relaxed crystal held. 10 runs were made, in cells of up to 36 atoms. The k-meshes have 18 to 36 points.", "The Curie–Weiss temperature is much rougher than an ordering temperature, and can have the wrong sign where couplings compete.", "A coupling's neighbours are the number of such pairs that an atom of its first site has, on average.", "With the same couplings, quantum spins S would have mean-field and Curie–Weiss temperatures (S + 1)/S times as large as these classical ones.", "With a U the couplings and magnons may still be too strong. Classical spins order too low, which can hide that in the temperature.", "The remaining notes are on the crystal's structure and ground state.", "In our tests on five chlorides and bromides, the gap in r²SCAN with a U was up to 1.5 eV too narrow.", "r²SCAN+U+rVV10 can choose the wrong magnetic order, or give one to a crystal that really has none."], "caution": "Some of these results are doubtful; see the notes after them.", "values": {"neel_temperature_K": null, "mean_field_temperature_K": null, "curie_weiss_temperature_K": -96, "model_keeps_the_order": null, "magnon_bandwidth_meV": null, "mean_spins_with_what_they_induce_μB": {"Mn": 5.0}, "chief_couplings": [{"pair": "Mn–Mn", "distance_Å": 3.24, "neighbours": 2, "spins": "opposed", "J_meV": -11.5}, {"pair": "Mn–Mn", "distance_Å": 7.44, "neighbours": 6, "spins": "67% opposed", "J_meV": -0.29}]}, "structure": {"cell": {"a": 7.436, "c": 6.485}, "sites": [["N", "2b", "1/3", "2/3", 0], ["H", "2b", "1/3", "2/3", 0.158], ["H", "6c", 0.2012, 0.5352, 0.9502], ["Mn", "2a", 0, 0, 0.1905], ["Br", "6c", 0.1208, 0.792, 0.4392]], "relaxed_in": "r²SCAN+U+rVV10 (U = 1.7 eV on Mn)", "starting_structure": "a guess, made by putting other elements into another crystal's structure, and relaxing or resizing it with learned potentials"}, "ground_state": {"method": "r²SCAN+U+rVV10", "program": "dft", "energy_above_hull_meV_per_atom": 6, "magnetic_order": "antiferromagnetic"}, "notes_on_the_results": {"notes": ["They are fitted to E = −Σ J e·e over pairs of unit vectors, so a positive J favours parallel spins. There are 3 couplings, out to 7.4 Å, which take in those of longer bonds. Of the couplings, 1 is too small to tell from none, and taken as none. The fit misses the energies by 0.37 meV per spin, where those energies span 24 meV per spin. So large a misfit could hide weak couplings that matter, so the results are rough.", "All of one atom's couplings add up to: Mn +23.6 meV. In such a sum each counts as positive where it favours this order. In the model, parallel spins lie 24 meV per spin above this order, with the structure held.", "Cooled in UppASD, the model ends in a spiral or canted state, 0.14 meV per spin below this order. That gain is 1.2% of the cooled state's energy. In that state the Mn–Mn pairs at 7.44 Å that are parallel in this order have a mean cosine of −0.50, and the Mn–Mn pairs at 7.44 Å that are opposed in this order have a mean cosine of −0.50. The gain is under twice what the fit misses its own energies by, so it doesn't show which state is really lower.", "In a classical Monte Carlo (UppASD) the cooled state orders at 20 K, against 93 K in mean field. Since that state isn't the collinear order that was calculated, neither of its temperatures is given as a value."]}, "run_times": {"this_property": ["r²SCAN+U+rVV10 single point, 8 runs (36 atoms, 18 k-points, spin-polarised): 13 to 23 s each on 16 vCPUs (Intel Xeon), summing to 2.1 min.", "r²SCAN+U+rVV10 single point, 2 runs (18 atoms, 36 k-points, spin-polarised): 21 to 23 s each on 4 vCPUs (Intel Xeon).", "UppASD, classical Heisenberg Monte Carlo temperature scan with the model's ground state (4 spins and 16 couplings per cell, supercells of some thousands of spins): 34 s on 16 vCPUs (AMD EPYC).", "Together these used 46 vCPU-minutes."]}}